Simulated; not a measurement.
{"formula": "BaNiSn2", "space_group": "Cmmm", "property": "Mössbauer parameters", "of": {"nucleus": "119Sn"}, "method": {"name": "r²SCAN", "program": "dft", "known_error": "In our tests its isomer shifts missed 27 measured ones by 0.12 mm/s on average, and its splittings were typically a quarter off, and too large for tin(II)."}, "notes": ["The parameters are for atoms at rest. Velocities are for the γ ray of 23.87 keV. The splitting has the sign of eQVzz, for the excited level's tabulated quadrupole moment Q of −132 mb (Stone, IAEA, INDC(NDS)-0833, 2021). A site's number counts its element's sites in the structure's order.", "The isomer shift is against CaSnO₃ or SnO₂, from the density at the nucleus by a straight line that is fitted to the measured shifts of 27 sites. How well it ranks similar crystals hasn't been tested.", "Spin–orbit coupling is left out, which can move the gradients at and beside Sn. In our tests it moved some heavy elements' by next to nothing, and Bi's in Bi₂Se₃ by over half.", "Where the asymmetry is near 1, the signs and Vzz's axis say little."], "caution": "The crystal's structure or ground state is in some doubt; see the notes after the results.", "structure": {"cell": {"a": 4.65, "b": 18.752, "c": 4.844}, "sites": [["Ba", "4i", 0, 0.3563, 0], ["Ni", "4j", 0, 0.0659, 0.5], ["Sn", "2a", 0, 0, 0], ["Sn", "2c", 0.5, 0, 0.5], ["Sn", "4j", 0, 0.2036, 0.5]], "relaxed_in": "r²SCAN", "starting_structure": "a calculated one from the Alexandria database"}, "values": {"sites": {"Sn1": {"isomer_shift_mm_per_s": 2.0, "quadrupole_splitting_mm_per_s": -1.4, "Vzz_1e21_V_per_m2": 15.0, "asymmetry": 0.89, "Vzz_axis": "along a"}, "Sn2": {"isomer_shift_mm_per_s": 1.98, "quadrupole_splitting_mm_per_s": -2.0, "Vzz_1e21_V_per_m2": 23.9, "asymmetry": 0.23, "Vzz_axis": "along c"}, "Sn3": {"isomer_shift_mm_per_s": 1.99, "quadrupole_splitting_mm_per_s": -1.13, "Vzz_1e21_V_per_m2": 13.4, "asymmetry": 0.32, "Vzz_axis": "along a"}}, "mean_isomer_shift_mm_per_s": 1.99}, "ground_state": {"method": "r²SCAN", "program": "dft", "energy_above_hull_meV_per_atom": 59, "magnetic_order": "none"}, "notes_on_the_results": {"notes": ["By Löwdin's projections, Sn1's valence shell holds 1.45 s and 2.79 p electrons, of which the p orbital along the axis of Vzz holds 0.81 electrons, and the two across it 0.99 each on average; Sn2's valence shell holds 1.46 s and 2.80 p electrons, of which the p orbital along the axis of Vzz holds 0.75 electrons, and the two across it 1.03 each on average; Sn3's valence shell holds 1.36 s and 2.84 p electrons, of which the p orbital along the axis of Vzz holds 0.81 electrons, and the two across it 1.01 each on average. These counts move charge from anions to cations, so they compare only between sites with like neighbours, and to about 0.03 electron. In our tests such counts followed large changes of a gradient, but not always those of about 10%. In a few test crystals an s electron was worth about +3.6 mm/s of shift, and a p electron −0.4.", "The remaining notes are on the crystal's structure and ground state.", "Another structure of this formula, one built by analogy with a form of SrNiSn₂, in space group Cmcm, lies 29 meV per atom below the crystal."]}, "run_times": {"this_property": ["r²SCAN single point with electric field gradients, 2 runs (8 atoms): 7 s (1,080 k-points) and 54 s (1,944 k-points) on 16 vCPUs.", "r²SCAN single point (8 atoms, 450 k-points): 49 s on 4 vCPUs (Intel Xeon).", "Together these used 20 vCPU-minutes."]}}